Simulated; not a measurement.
{"formula": "YGa3Br6", "space_group": "P2_1/c", "property": "electric field gradients and quadrupole couplings", "method": {"name": "r²SCAN+rVV10", "program": "dft", "known_error": "In our tests on 74 crystals, 83 quadrupole couplings of various elements lay typically 10% from the measured ones, and within 25% four times in five, though small ones can be far off."}, "notes": ["The gradients are for atoms at rest. Vzz is the tensor's principal value of largest size. A coupling is the size of eQVzz/h, for the isotope's tabulated quadrupole moment Q (Stone, IAEA, INDC(NDS)-0833, 2021). A site's number counts its element's sites in the structure's order.", "The remaining notes are on the crystal's structure and ground state.", "The gap of a halide in r²SCAN+rVV10 is typically 25 to 35% too narrow, by our tests."], "caution": "Some of these results are doubtful; see the notes after them.", "structure": {"cell": {"a": 7.172, "b": 8.121, "c": 12.397, "beta": 121.37}, "sites": [["Y", "2a", 0, 0, 0], ["Ga", "2d", 0.5, 0, 0.5], ["Ga", "4e", 0.2973, 0.0848, 0.7635], ["Br", "4e", 0.0792, 0.0569, 0.2429], ["Br", "4e", 0.219, 0.6995, 0.0738], ["Br", "4e", 0.3844, 0.1634, 0.0579]], "relaxed_in": "r²SCAN+rVV10", "starting_structure": "a calculated one from the Alexandria database"}, "values": {"sites": {"Y": {"Vzz_1e21_V_per_m2": 0.98, "asymmetry": 0.41}, "Ga1": {"Vzz_1e21_V_per_m2": 0.87, "asymmetry": 0.43, "isotope": "69Ga", "quadrupole_coupling_size_MHz": 3.61, "highest_NQR_line_MHz": 1.86}, "Ga2": {"Vzz_1e21_V_per_m2": 2.05, "asymmetry": 0.39, "isotope": "69Ga", "quadrupole_coupling_size_MHz": 8.5, "highest_NQR_line_MHz": 4.35}, "Br1": {"Vzz_1e21_V_per_m2": -10.1, "asymmetry": 0.27, "Vzz_axis": "at 79° to its shortest bond (to Y)", "isotope": "79Br", "quadrupole_coupling_size_MHz": 75.6, "highest_NQR_line_MHz": 38.2}, "Br2": {"Vzz_1e21_V_per_m2": 10.4, "asymmetry": 0.36, "Vzz_axis": "towards a neighbouring Y", "isotope": "79Br", "quadrupole_coupling_size_MHz": 77.6, "highest_NQR_line_MHz": 39.6}, "Br3": {"Vzz_1e21_V_per_m2": -6.83, "asymmetry": 0.93, "Vzz_axis": "at 88° to its shortest bond (to Y)", "isotope": "79Br", "quadrupole_coupling_size_MHz": 51.0, "highest_NQR_line_MHz": 28.9}}}, "ground_state": {"method": "r²SCAN+rVV10", "program": "dft", "energy_above_hull_meV_per_atom": 90, "magnetic_order": "none"}, "notes_on_the_results": {"notes": ["By Löwdin's projections, Br1's p orbital along the axis of Vzz holds 1.85 electrons, and the two across it 1.74 each on average; Br2's p orbital along the axis of Vzz holds 1.72 electrons, and the two across it 1.83 each on average; Br3's p orbital along the axis of Vzz holds 1.82 electrons, and the two across it 1.75 each on average. These counts move charge from anions to cations, so they compare only between sites with like neighbours, and to about 0.03 electron. In our tests an imbalance of under 0.2 electron followed the gradient poorly.", "Where the asymmetry is near 1, Vzz's sign and axis say little."]}, "run_times": {"this_property": ["r²SCAN+rVV10 single point with electric field gradients (20 atoms, 72 k-points): 7 s on 16 vCPUs (AMD EPYC).", "r²SCAN+rVV10 single point (20 atoms, 72 k-points): 10 s on 16 vCPUs (AMD EPYC).", "Together these used 4.5 vCPU-minutes."]}}